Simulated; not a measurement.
{"formula": "SiSe2", "space_group": "I4/mcm", "property": "point defect", "of": {"defect": "F on Se's site"}, "method": {"name": "DD-RSH-CAM supercell at one k-point, with the atoms held where r²SCAN+rVV10 left them after a search in PBEsol, and corrected for its size", "program": "VASP 6.6.1, with our DFT code for the band gap and the permittivities, and pydefect 0.10.1 for the correction", "known_error": "Seventeen donors' levels were 0.19 eV from measured ones on average, but the six deeper than 0.1 eV were 0.4 off and the worst 1.7."}, "notes": ["Charges from +1 to −1 were calculated, in a supercell of 48 atoms whose images lie 11.8 Å apart. There, at one mean-value k-point, away from Γ, VASP relaxed ten defect structures with PBEsol, and then, with r²SCAN+rVV10, the best at each charge that the defect held. A relaxation stops, often at its first step in the second functional, once it is predicted to gain under 4 meV more in the first or 8 meV in the second, and that gain is counted. One that runs out of steps may have up to 50 meV left. The size correction (after Kumagai and Oba) uses a static permittivity of 4.2 to 9.0 by axis.", "Only the nearest neighbours are listed, so longer bonds may be left out.", "The remaining notes are on the crystal's structure and ground state.", "The gap in r²SCAN+rVV10 is typically 20 to 30% too narrow, by our tests."], "caution": "Some of these results are doubtful; see the notes after them.", "values": {"host_band_gap_eV": 3.28, "stable_charges": [1, 0, -1], "transition_levels": [{"charges": "+1/0", "above_valence_band_eV": 1.06, "below_conduction_band_eV": 2.22}, {"charges": "0/-1", "above_valence_band_eV": 2.35, "below_conduction_band_eV": 0.93}]}, "structure": {"cell": {"a": 7.822, "c": 5.91}, "sites": [["Si", "4b", 0, 0.5, 0.25], ["Se", "8h", 0.1573, 0.6573, 0]], "relaxed_in": "r²SCAN+rVV10", "starting_structure": "a calculated one from the Materials Project"}, "ground_state": {"method": "r²SCAN+rVV10", "program": "our DFT code", "energy_above_hull_meV_per_atom": 30, "magnetic_order": "none"}, "notes_on_the_results": {"notes": ["VASP then ran DD-RSH-CAM on three of the defect's structures and on the perfect cell, with the atoms held. Those are the states that were stable in r²SCAN or might become so, and the hybrid hasn't tested any other charge. The valence-band top is the perfect cell's highest level, moved by r²SCAN's step from its k-point to the true top, and the gap of 3.3 eV is DD-RSH-CAM's by our DFT code. DD-RSH-CAM's share of exact exchange falls from 100% at short range to 22% at long range, which is the inverse of the crystal's electronic permittivity, and is half way between at 0.4 Å.", "As the Fermi level rises through the gap, the defect's charge goes from +1 to 0, then −1. (+1/0) lies 1.06 eV above the valence-band top and 2.22 eV below the conduction-band bottom. (0/−1) lies 2.35 eV above the valence-band top and 0.93 eV below the conduction-band bottom.", "Counting from the valence-band top, the study from r²SCAN+rVV10's energies, in HSE06's gap of 2.5 eV, has (+1/0) at 0.60 eV; (0/−1) at 1.75 eV. That puts (+1/0) 1.90 eV and (0/−1) 0.75 eV below HSE06's conduction-band bottom.", "At a charge of +1, it has 2 Si at 1.86 to 1.89 Å, where Se had 2 Si at 2.28 Å, and lies 0.9 Å off the site. At a charge of 0, with one unpaired electron and 48% of the atoms' spin on one Si, it has 1 Si at 1.62 Å, where Se had 2 Si at 2.28 Å (of which 1 Si is now 2.86 Å away), and lies 0.9 Å off the site. At a charge of −1, it has 1 Si at 1.62 Å, where Se had 2 Si at 2.28 Å (of which 1 Si is now 2.95 Å away), and lies 1.3 Å off the site, and one Si atom has moved 0.8 Å off its site.", "At a charge of 0, DD-RSH-CAM leaves a force of 1.4 eV/Å, net of any in the perfect cell, on an atom, so that state might gain up to some tenths of an eV by relaxing.", "The remaining notes are on the crystal's structure and ground state.", "The crystal lies 30 meV per atom above another structure of this formula, one built by analogy with a form of SiS₂, in space group P2_1/c, whose strongest bonds, judged by their lengths, form layers."]}, "run_times": {"this_property": ["Our DFT code, r²SCAN DFPT permittivity and Born charges with their ground state (6 atoms, 96 k-points, further k-points of its own for the field's response): 28 s on 4 vCPUs (AMD EPYC).", "Our DFT code, RPA@r²SCAN dielectric matrix at one q-point with its ground state (6 atoms, 3 k-points, 754 empty bands, 150 eV screening cutoff): 6 s on 16 vCPUs (AMD EPYC).", "Our DFT code, DD-RSH-CAM single point (6 atoms, 45 k-points): 10 s on 16 vCPUs (AMD EPYC).", "Our DFT code, DD-RSH-CAM's screened stand-in single point with band energies (6 atoms, 45 k-points, bands at 3 k-points): 21 s on 16 vCPUs (AMD EPYC).", "Our DFT code, r²SCAN single point, 2 runs (6 atoms): 5 s (45 k-points) and 7 s (256 k-points) on 4 vCPUs (AMD EPYC).", "Our DFT code, r²SCAN single point with band energies, 3 runs (6 atoms, 45 k-points): from 5 s (bands at 25 k-points) to 10 s (bands at 60 k-points) on 4 vCPUs (AMD EPYC), summing to 22 s.", "Our DFT code, HSE06 single point with band energies (6 atoms, 45 k-points, bands at 3 k-points): 19 s on 16 vCPUs (Intel Xeon).", "Our DFT code, r²SCAN single point with band energies (6 atoms, 5×5×5 k-mesh, bands at 4 k-points): 5 s on 4 vCPUs (Intel Xeon).", "Our DFT code, r²SCAN DFPT Γ-point phonons, permittivity and Born charges with their ground state (6 atoms, 96 k-points, further k-points of its own for the field's response): 21 s on 16 vCPUs (Intel Xeon).", "pydefect, finite-size charge corrections, 11 runs: 2 to 3 s each on 4 vCPUs, summing to 24 s.", "Its runs, timed or not, include those on the perfect crystal, and the semilocal search for the defect's structures."]}}